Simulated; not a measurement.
{"series": "interstitial H in a stack of amorphous Al₂O₃ on bixbyite In₂O₃(001), by its depth at interface 2, bixbyite In₂O₃(001) over amorphous Al₂O₃", "what_changes": "its depth, and with it the local bonds and strain, and the potential of any built-in field, which in a glass is an accident of this small cell", "about": "These values are gathered from the members' own records, and the series may have further members that aren't given here. A pair of members is compared in the methods that have both. The methods disagree on it if two put it in opposite orders, each by more than any stated margin, and it's otherwise too close to tell if one is within that margin. Signs are counted likewise. A percentage is null where the mean size is within the margin. Agreement between methods doesn't show that they're right.", "quantities": [{"quantity": "the formation energy of charge 0, in eV, with atoms exchanged with their elements", "methods_and_checks": ["Plane-wave PAW DFT, with waves that fade out about a cutoff of 510 eV and end at 561, the one k-point (¼, ¼, ¼) and 0.01 eV of Gaussian smearing. The meta-GGA r²SCAN and the screened hybrid HSE06 each relaxed all the atoms, at a fixed lattice. Each cell is a periodic stack of 200 to 350 atoms or so, and a charge's images are corrected for in a model of layered dielectrics. Each charge has the lowest form that a search found near that site with the charge kept at the defect. Where a level lies outside the stack's gap, one of its charges is only metastable, and may lie several eV over a form that gives its carrier to the bands. A layer's band edges are calculated apart, in the same functional on a k-mesh, and lined up by the potential at its inner atoms. They are the bulk material's, and lack a thin layer's confinement, though a monolayer's are those of the lone sheet. A crystal's have r²SCAN's shift from spin–orbit coupling, which nothing else has, and a glass's lie in the tails of its bands. Against 10 measured levels of dangling bonds at Si and SiC under SiO₂, HSE06 was 0.58 eV off on average (28% of the gap). That failed our check, as it did no better between like cases than predicting no change. On Si its +1/0 levels were on average 0.31 eV too low (28%), and its 0/−1 levels 0.13 eV too high (12%). On SiC those of a C adatom over a second-layer C, which may not be the measured centre, were 2.01 eV too high (62%). Against 46 measured levels of main-group defects in bulk crystals, placed in the middle of such stacks' channels, HSE06 gave a value for 43, and was 0.13 eV off on average (7% of the gap). That missed our marks, but beat predicting no change between like cases. Against 24 measured levels of transition metals placed likewise, HSE06 was 0.18 eV off on average (13% of the gap). That passed our check. Against 9 measured levels in insulators, which are less surely assigned, HSE06 gave a value for 7, and was 0.54 eV off on average (8% of the insulator's calculated gap), mostly too low. That missed our marks, but beat predicting no change between like cases. Against 36 measured valence offsets at insulators, HSE06 was 0.73 eV off on average (36% of their size), mostly too low. That missed our marks, but beat predicting no change between like cases. HSE06's isotropic hyperfine couplings were a median of 22% from 9 measured ones. That missed our marks, but beat predicting no change between like cases. On amorphous Al₂O₃ on bixbyite In₂O₃(001): The disorder of so small a cell leaves a built-in field of about 0.5 V/nm in the film, in HSE06, which shifts its levels with depth."], "members": [{"member": "4.9 Å into the amorphous Al₂O₃ from interface 2, bixbyite In₂O₃(001) over amorphous Al₂O₃ (started beside O222)", "HSE06": 2.42, "HISS": 2.41, "r²SCAN": 2.28}, {"member": "0.6 Å into the amorphous Al₂O₃ from interface 2, bixbyite In₂O₃(001) over amorphous Al₂O₃ (started beside O111)", "HSE06": 2.41, "HISS": 2.42, "r²SCAN": 2.25}, {"member": "2.6 Å into the bixbyite In₂O₃ from interface 2, bixbyite In₂O₃(001) over amorphous Al₂O₃ (started beside O94)", "note": "In charge −1 the atoms ended in different forms in HSE06 and r²SCAN, so part of their difference is one of structure.", "HSE06": 2.65, "HISS": 2.73, "r²SCAN": 2.49}, {"member": "2.6 Å into the bixbyite In₂O₃ from interface 2, bixbyite In₂O₃(001) over amorphous Al₂O₃ (started beside O220)", "note": "A cell of twice the area moves HSE06's energy of charge −1 by +0.27 eV, so the values aren't converged to better than that.", "HSE06": 2.65, "HISS": 2.73, "r²SCAN": 2.49}, {"member": "7.3 Å into the bixbyite In₂O₃ from interface 1, bixbyite In₂O₃(001) under amorphous Al₂O₃ (started beside O57)", "HSE06": 2.61, "HISS": 2.67, "r²SCAN": 2.45}], "agreement": {"margin": 0.05, "all methods": {"on_each_member's_sign": {"agree": 5, "disagree": 0}, "on_each_pair's_order": {"agree": 6, "disagree": 0, "too_close_to_tell": 4}}, "HISS against HSE06": {"on_each_member's_sign": {"agree": 5, "disagree": 0}, "on_each_pair's_order": {"agree": 6, "disagree": 0, "too_close_to_tell": 4}, "mean_difference": 0.044, "mean_absolute_difference_as_percent_of_the_mean_size": 1.9, "mean_absolute_difference_in_changes_between_members_as_percent_of_their_mean_size": 35.2}, "r²SCAN against HSE06": {"on_each_member's_sign": {"agree": 5, "disagree": 0}, "on_each_pair's_order": {"agree": 6, "disagree": 0, "too_close_to_tell": 4}, "mean_difference": -0.156, "mean_absolute_difference_as_percent_of_the_mean_size": 6.1, "mean_absolute_difference_in_changes_between_members_as_percent_of_their_mean_size": 5.6}}}, {"quantity": "the formation energy of charge −1, in eV, with atoms exchanged with their elements and the Fermi level at the valence edge of bixbyite In₂O₃", "methods_and_checks": ["Plane-wave PAW DFT, with waves that fade out about a cutoff of 510 eV and end at 561, the one k-point (¼, ¼, ¼) and 0.01 eV of Gaussian smearing. The meta-GGA r²SCAN and the screened hybrid HSE06 each relaxed all the atoms, at a fixed lattice. Each cell is a periodic stack of 200 to 350 atoms or so, and a charge's images are corrected for in a model of layered dielectrics. Each charge has the lowest form that a search found near that site with the charge kept at the defect. Where a level lies outside the stack's gap, one of its charges is only metastable, and may lie several eV over a form that gives its carrier to the bands. A layer's band edges are calculated apart, in the same functional on a k-mesh, and lined up by the potential at its inner atoms. They are the bulk material's, and lack a thin layer's confinement, though a monolayer's are those of the lone sheet. A crystal's have r²SCAN's shift from spin–orbit coupling, which nothing else has, and a glass's lie in the tails of its bands. Against 10 measured levels of dangling bonds at Si and SiC under SiO₂, HSE06 was 0.58 eV off on average (28% of the gap). That failed our check, as it did no better between like cases than predicting no change. On Si its +1/0 levels were on average 0.31 eV too low (28%), and its 0/−1 levels 0.13 eV too high (12%). On SiC those of a C adatom over a second-layer C, which may not be the measured centre, were 2.01 eV too high (62%). Against 46 measured levels of main-group defects in bulk crystals, placed in the middle of such stacks' channels, HSE06 gave a value for 43, and was 0.13 eV off on average (7% of the gap). That missed our marks, but beat predicting no change between like cases. Against 24 measured levels of transition metals placed likewise, HSE06 was 0.18 eV off on average (13% of the gap). That passed our check. Against 9 measured levels in insulators, which are less surely assigned, HSE06 gave a value for 7, and was 0.54 eV off on average (8% of the insulator's calculated gap), mostly too low. That missed our marks, but beat predicting no change between like cases. Against 36 measured valence offsets at insulators, HSE06 was 0.73 eV off on average (36% of their size), mostly too low. That missed our marks, but beat predicting no change between like cases. HSE06's isotropic hyperfine couplings were a median of 22% from 9 measured ones. That missed our marks, but beat predicting no change between like cases. On amorphous Al₂O₃ on bixbyite In₂O₃(001): The disorder of so small a cell leaves a built-in field of about 0.5 V/nm in the film, in HSE06, which shifts its levels with depth."], "members": [{"member": "4.8 Å into the amorphous Al₂O₃ from interface 2, bixbyite In₂O₃(001) over amorphous Al₂O₃ (started beside O111)", "HSE06": 4.63, "HISS": 5.24, "r²SCAN": 3.82}, {"member": "4.3 Å into the amorphous Al₂O₃ from interface 2, bixbyite In₂O₃(001) over amorphous Al₂O₃ (started beside O222)", "HSE06": 4.87, "HISS": 5.53, "r²SCAN": 4.04}, {"member": "0.1 Å into the amorphous Al₂O₃ from interface 2, bixbyite In₂O₃(001) over amorphous Al₂O₃ (started beside O220)", "note": "A cell of twice the area moves HSE06's energy of charge −1 by +0.27 eV, so the values aren't converged to better than that.", "HSE06": 4.09, "HISS": 4.65, "r²SCAN": 3.26}, {"member": "0.1 Å into the bixbyite In₂O₃ from interface 2, bixbyite In₂O₃(001) over amorphous Al₂O₃ (started beside O167)", "HSE06": 4.95, "HISS": 5.52, "r²SCAN": 4.24}, {"member": "0.1 Å into the bixbyite In₂O₃ from interface 2, bixbyite In₂O₃(001) over amorphous Al₂O₃ (started beside O177)", "note": "In charge +1 the atoms ended in different forms in HSE06 and r²SCAN, so part of their difference is one of structure.", "HSE06": 4.94, "HISS": 5.51, "r²SCAN": 4.22}, {"member": "2.2 Å into the bixbyite In₂O₃ from interface 2, bixbyite In₂O₃(001) over amorphous Al₂O₃ (started beside O94)", "note": "In charge −1 the atoms ended in different forms in HSE06 and r²SCAN, so part of their difference is one of structure.", "HSE06": 4.83, "HISS": 5.39, "r²SCAN": 4.02}, {"member": "7.1 Å into the bixbyite In₂O₃ from interface 1, bixbyite In₂O₃(001) under amorphous Al₂O₃ (started beside O57)", "HSE06": 4.87, "HISS": 5.48, "r²SCAN": 4.07}], "agreement": {"margin": 0.05, "all methods": {"on_each_member's_sign": {"agree": 7, "disagree": 0}, "on_each_pair's_order": {"agree": 13, "disagree": 0, "too_close_to_tell": 8}}, "HISS against HSE06": {"on_each_member's_sign": {"agree": 7, "disagree": 0}, "on_each_pair's_order": {"agree": 13, "disagree": 0, "too_close_to_tell": 8}, "mean_difference": 0.591, "mean_absolute_difference_as_percent_of_the_mean_size": 12.5, "mean_absolute_difference_in_changes_between_members_as_percent_of_their_mean_size": 13.6}, "r²SCAN against HSE06": {"on_each_member's_sign": {"agree": 7, "disagree": 0}, "on_each_pair's_order": {"agree": 17, "disagree": 0, "too_close_to_tell": 4}, "mean_difference": -0.787, "mean_absolute_difference_as_percent_of_the_mean_size": 16.6, "mean_absolute_difference_in_changes_between_members_as_percent_of_their_mean_size": 18.2}}}, {"quantity": "the level 0/−1, in eV over the valence edge of bixbyite In₂O₃", "methods_and_checks": ["Plane-wave PAW DFT, with waves that fade out about a cutoff of 510 eV and end at 561, the one k-point (¼, ¼, ¼) and 0.01 eV of Gaussian smearing. The meta-GGA r²SCAN and the screened hybrid HSE06 each relaxed all the atoms, at a fixed lattice. Each cell is a periodic stack of 200 to 350 atoms or so, and a charge's images are corrected for in a model of layered dielectrics. Each charge has the lowest form that a search found near that site with the charge kept at the defect. Where a level lies outside the stack's gap, one of its charges is only metastable, and may lie several eV over a form that gives its carrier to the bands. A layer's band edges are calculated apart, in the same functional on a k-mesh, and lined up by the potential at its inner atoms. They are the bulk material's, and lack a thin layer's confinement, though a monolayer's are those of the lone sheet. A crystal's have r²SCAN's shift from spin–orbit coupling, which nothing else has, and a glass's lie in the tails of its bands. Against 10 measured levels of dangling bonds at Si and SiC under SiO₂, HSE06 was 0.58 eV off on average (28% of the gap). That failed our check, as it did no better between like cases than predicting no change. On Si its +1/0 levels were on average 0.31 eV too low (28%), and its 0/−1 levels 0.13 eV too high (12%). On SiC those of a C adatom over a second-layer C, which may not be the measured centre, were 2.01 eV too high (62%). Against 46 measured levels of main-group defects in bulk crystals, placed in the middle of such stacks' channels, HSE06 gave a value for 43, and was 0.13 eV off on average (7% of the gap). That missed our marks, but beat predicting no change between like cases. Against 24 measured levels of transition metals placed likewise, HSE06 was 0.18 eV off on average (13% of the gap). That passed our check. Against 9 measured levels in insulators, which are less surely assigned, HSE06 gave a value for 7, and was 0.54 eV off on average (8% of the insulator's calculated gap), mostly too low. That missed our marks, but beat predicting no change between like cases. Against 36 measured valence offsets at insulators, HSE06 was 0.73 eV off on average (36% of their size), mostly too low. That missed our marks, but beat predicting no change between like cases. HSE06's isotropic hyperfine couplings were a median of 22% from 9 measured ones. That missed our marks, but beat predicting no change between like cases. On amorphous Al₂O₃ on bixbyite In₂O₃(001): The disorder of so small a cell leaves a built-in field of about 0.5 V/nm in the film, in HSE06, which shifts its levels with depth."], "members": [{"member": "in charge 0, 4.9 Å into the amorphous Al₂O₃ from interface 2, bixbyite In₂O₃(001) over amorphous Al₂O₃; in charge −1, 4.3 Å into the amorphous Al₂O₃ from interface 2, bixbyite In₂O₃(001) over amorphous Al₂O₃ (started beside O222)", "note": "In HSE06 these two charges are never the lowest together.", "HSE06": 2.46, "HISS": 3.12, "TASK": 1.64, "r²SCAN": 1.76}, {"member": "in charge 0, 0.6 Å into the amorphous Al₂O₃ from interface 2, bixbyite In₂O₃(001) over amorphous Al₂O₃; in charge −1, 4.8 Å into the amorphous Al₂O₃ from interface 2, bixbyite In₂O₃(001) over amorphous Al₂O₃ (started beside O111)", "note": "In HSE06 these two charges are never the lowest together.", "HSE06": 2.22, "HISS": 2.82, "TASK": 1.44, "r²SCAN": 1.57}, {"member": "in charge 0, 2.6 Å into the bixbyite In₂O₃ from interface 2, bixbyite In₂O₃(001) over amorphous Al₂O₃; in charge −1, 0.1 Å into the amorphous Al₂O₃ from interface 2, bixbyite In₂O₃(001) over amorphous Al₂O₃ (started beside O220)", "note": "In HSE06 these two charges are never the lowest together. A cell of twice the area moves HSE06's energy of charge −1 by +0.27 eV, so the values aren't converged to better than that.", "HSE06": 1.44, "HISS": 1.92, "TASK": 0.6, "r²SCAN": 0.77}, {"member": "in charge 0, 2.6 Å into the bixbyite In₂O₃ from interface 2, bixbyite In₂O₃(001) over amorphous Al₂O₃; in charge −1, 2.2 Å into the bixbyite In₂O₃ from interface 2, bixbyite In₂O₃(001) over amorphous Al₂O₃ (started beside O94)", "note": "In HSE06 these two charges are never the lowest together. In charge −1 the atoms ended in different forms in HSE06 and r²SCAN, so part of their difference is one of structure.", "HSE06": 2.18, "HISS": 2.66, "TASK": 1.63, "r²SCAN": 1.53}, {"member": "in charge 0, 7.3 Å into the bixbyite In₂O₃ from interface 1, bixbyite In₂O₃(001) under amorphous Al₂O₃; in charge −1, 7.1 Å into the bixbyite In₂O₃ from interface 1, bixbyite In₂O₃(001) under amorphous Al₂O₃ (started beside O57)", "note": "In HSE06 these two charges are never the lowest together.", "HSE06": 2.26, "HISS": 2.81, "TASK": 1.64, "r²SCAN": 1.62}], "agreement": {"margin": 0.05, "HISS against HSE06": {"on_each_member's_sign": {"agree": 5, "disagree": 0}, "on_each_pair's_order": {"agree": 8, "disagree": 0, "too_close_to_tell": 2}, "mean_difference": 0.554, "mean_absolute_difference_as_percent_of_the_mean_size": 26.2, "mean_absolute_difference_in_changes_between_members_as_percent_of_their_mean_size": 22.6}, "TASK against HSE06": {"on_each_member's_sign": {"agree": 5, "disagree": 0}, "on_each_pair's_order": {"agree": 5, "disagree": 0, "too_close_to_tell": 5}, "mean_difference": -0.722, "mean_absolute_difference_as_percent_of_the_mean_size": 34.2, "mean_absolute_difference_in_changes_between_members_as_percent_of_their_mean_size": 36.8}, "r²SCAN against HSE06": {"on_each_member's_sign": {"agree": 5, "disagree": 0}, "on_each_pair's_order": {"agree": 8, "disagree": 0, "too_close_to_tell": 2}, "mean_difference": -0.662, "mean_absolute_difference_as_percent_of_the_mean_size": 31.3, "mean_absolute_difference_in_changes_between_members_as_percent_of_their_mean_size": 6.6}}}, {"quantity": "the level +1/0, in eV over the valence edge of bixbyite In₂O₃", "methods_and_checks": ["Plane-wave PAW DFT, with waves that fade out about a cutoff of 510 eV and end at 561, the one k-point (¼, ¼, ¼) and 0.01 eV of Gaussian smearing. The meta-GGA r²SCAN and the screened hybrid HSE06 each relaxed all the atoms, at a fixed lattice. Each cell is a periodic stack of 200 to 350 atoms or so, and a charge's images are corrected for in a model of layered dielectrics. Each charge has the lowest form that a search found near that site with the charge kept at the defect. Where a level lies outside the stack's gap, one of its charges is only metastable, and may lie several eV over a form that gives its carrier to the bands. A layer's band edges are calculated apart, in the same functional on a k-mesh, and lined up by the potential at its inner atoms. They are the bulk material's, and lack a thin layer's confinement, though a monolayer's are those of the lone sheet. A crystal's have r²SCAN's shift from spin–orbit coupling, which nothing else has, and a glass's lie in the tails of its bands. Against 10 measured levels of dangling bonds at Si and SiC under SiO₂, HSE06 was 0.58 eV off on average (28% of the gap). That failed our check, as it did no better between like cases than predicting no change. On Si its +1/0 levels were on average 0.31 eV too low (28%), and its 0/−1 levels 0.13 eV too high (12%). On SiC those of a C adatom over a second-layer C, which may not be the measured centre, were 2.01 eV too high (62%). Against 46 measured levels of main-group defects in bulk crystals, placed in the middle of such stacks' channels, HSE06 gave a value for 43, and was 0.13 eV off on average (7% of the gap). That missed our marks, but beat predicting no change between like cases. Against 24 measured levels of transition metals placed likewise, HSE06 was 0.18 eV off on average (13% of the gap). That passed our check. Against 9 measured levels in insulators, which are less surely assigned, HSE06 gave a value for 7, and was 0.54 eV off on average (8% of the insulator's calculated gap), mostly too low. That missed our marks, but beat predicting no change between like cases. Against 36 measured valence offsets at insulators, HSE06 was 0.73 eV off on average (36% of their size), mostly too low. That missed our marks, but beat predicting no change between like cases. HSE06's isotropic hyperfine couplings were a median of 22% from 9 measured ones. That missed our marks, but beat predicting no change between like cases. On amorphous Al₂O₃ on bixbyite In₂O₃(001): The disorder of so small a cell leaves a built-in field of about 0.5 V/nm in the film, in HSE06, which shifts its levels with depth."], "members": [{"member": "in charge +1, 4.2 Å into the amorphous Al₂O₃ from interface 2, bixbyite In₂O₃(001) over amorphous Al₂O₃; in charge 0, 4.9 Å into the amorphous Al₂O₃ from interface 2, bixbyite In₂O₃(001) over amorphous Al₂O₃ (started beside O222)", "note": "In HSE06 these two charges are never the lowest together.", "HSE06": 5.49, "HISS": 6.24, "TASK": 4.62, "r²SCAN": 4.44}, {"member": "in charge +1, 0.4 Å into the amorphous Al₂O₃ from interface 2, bixbyite In₂O₃(001) over amorphous Al₂O₃; in charge 0, 0.6 Å into the amorphous Al₂O₃ from interface 2, bixbyite In₂O₃(001) over amorphous Al₂O₃ (started beside O111)", "note": "In HSE06 these two charges are never the lowest together.", "HSE06": 5.87, "HISS": 6.5, "TASK": 5.39, "r²SCAN": 4.92}, {"member": "in charge +1, 1.8 Å into the bixbyite In₂O₃ from interface 2, bixbyite In₂O₃(001) over amorphous Al₂O₃; in charge 0, 2.6 Å into the bixbyite In₂O₃ from interface 2, bixbyite In₂O₃(001) over amorphous Al₂O₃ (started beside O94)", "note": "In HSE06 these two charges are never the lowest together. In charge −1 the atoms ended in different forms in HSE06 and r²SCAN, so part of their difference is one of structure.", "HSE06": 5.43, "HISS": 6.1, "TASK": 4.92, "r²SCAN": 4.51}, {"member": "in charge +1, 3.5 Å into the bixbyite In₂O₃ from interface 2, bixbyite In₂O₃(001) over amorphous Al₂O₃; in charge 0, 2.6 Å into the bixbyite In₂O₃ from interface 2, bixbyite In₂O₃(001) over amorphous Al₂O₃ (started beside O220)", "note": "In HSE06 these two charges are never the lowest together. A cell of twice the area moves HSE06's energy of charge −1 by +0.27 eV, so the values aren't converged to better than that.", "HSE06": 5.4, "HISS": 6.07, "TASK": 4.95, "r²SCAN": 4.49}, {"member": "in charge +1, 6.4 Å into the bixbyite In₂O₃ from interface 2, bixbyite In₂O₃(001) over amorphous Al₂O₃; in charge 0, 7.3 Å into the bixbyite In₂O₃ from interface 1, bixbyite In₂O₃(001) under amorphous Al₂O₃ (started beside O57)", "note": "In HSE06 these two charges are never the lowest together.", "HSE06": 5.33, "HISS": 5.98, "TASK": 4.85, "r²SCAN": 4.41}], "agreement": {"margin": 0.05, "HISS against HSE06": {"on_each_member's_sign": {"agree": 5, "disagree": 0}, "on_each_pair's_order": {"agree": 9, "disagree": 0, "too_close_to_tell": 1}, "mean_difference": 0.674, "mean_absolute_difference_as_percent_of_the_mean_size": 12.2, "mean_absolute_difference_in_changes_between_members_as_percent_of_their_mean_size": 22.2}, "TASK against HSE06": {"on_each_member's_sign": {"agree": 5, "disagree": 0}, "on_each_pair's_order": {"agree": 6, "disagree": 3, "too_close_to_tell": 1}, "mean_difference": -0.558, "mean_absolute_difference_as_percent_of_the_mean_size": 10.1, "mean_absolute_difference_in_changes_between_members_as_percent_of_their_mean_size": 74.4}, "r²SCAN against HSE06": {"on_each_member's_sign": {"agree": 5, "disagree": 0}, "on_each_pair's_order": {"agree": 6, "disagree": 1, "too_close_to_tell": 3}, "mean_difference": -0.95, "mean_absolute_difference_as_percent_of_the_mean_size": 17.3, "mean_absolute_difference_in_changes_between_members_as_percent_of_their_mean_size": 26.5}}}, {"quantity": "the level +1/−1, in eV over the valence edge of bixbyite In₂O₃", "methods_and_checks": ["Plane-wave PAW DFT, with waves that fade out about a cutoff of 510 eV and end at 561, the one k-point (¼, ¼, ¼) and 0.01 eV of Gaussian smearing. The meta-GGA r²SCAN and the screened hybrid HSE06 each relaxed all the atoms, at a fixed lattice. Each cell is a periodic stack of 200 to 350 atoms or so, and a charge's images are corrected for in a model of layered dielectrics. Each charge has the lowest form that a search found near that site with the charge kept at the defect. Where a level lies outside the stack's gap, one of its charges is only metastable, and may lie several eV over a form that gives its carrier to the bands. A layer's band edges are calculated apart, in the same functional on a k-mesh, and lined up by the potential at its inner atoms. They are the bulk material's, and lack a thin layer's confinement, though a monolayer's are those of the lone sheet. A crystal's have r²SCAN's shift from spin–orbit coupling, which nothing else has, and a glass's lie in the tails of its bands. Against 10 measured levels of dangling bonds at Si and SiC under SiO₂, HSE06 was 0.58 eV off on average (28% of the gap). That failed our check, as it did no better between like cases than predicting no change. On Si its +1/0 levels were on average 0.31 eV too low (28%), and its 0/−1 levels 0.13 eV too high (12%). On SiC those of a C adatom over a second-layer C, which may not be the measured centre, were 2.01 eV too high (62%). Against 46 measured levels of main-group defects in bulk crystals, placed in the middle of such stacks' channels, HSE06 gave a value for 43, and was 0.13 eV off on average (7% of the gap). That missed our marks, but beat predicting no change between like cases. Against 24 measured levels of transition metals placed likewise, HSE06 was 0.18 eV off on average (13% of the gap). That passed our check. Against 9 measured levels in insulators, which are less surely assigned, HSE06 gave a value for 7, and was 0.54 eV off on average (8% of the insulator's calculated gap), mostly too low. That missed our marks, but beat predicting no change between like cases. Against 36 measured valence offsets at insulators, HSE06 was 0.73 eV off on average (36% of their size), mostly too low. That missed our marks, but beat predicting no change between like cases. HSE06's isotropic hyperfine couplings were a median of 22% from 9 measured ones. That missed our marks, but beat predicting no change between like cases. On amorphous Al₂O₃ on bixbyite In₂O₃(001): The disorder of so small a cell leaves a built-in field of about 0.5 V/nm in the film, in HSE06, which shifts its levels with depth."], "members": [{"member": "in charge +1, 4.2 Å into the amorphous Al₂O₃ from interface 2, bixbyite In₂O₃(001) over amorphous Al₂O₃; in charge −1, 4.3 Å into the amorphous Al₂O₃ from interface 2, bixbyite In₂O₃(001) over amorphous Al₂O₃ (started beside O222)", "HSE06": 3.97, "HISS": 4.68, "TASK": 3.13, "r²SCAN": 3.1}, {"member": "in charge +1, 0.4 Å into the amorphous Al₂O₃ from interface 2, bixbyite In₂O₃(001) over amorphous Al₂O₃; in charge −1, 4.8 Å into the amorphous Al₂O₃ from interface 2, bixbyite In₂O₃(001) over amorphous Al₂O₃ (started beside O111)", "HSE06": 4.04, "HISS": 4.66, "TASK": 3.42, "r²SCAN": 3.24}, {"member": "in charge +1, 0.4 Å into the amorphous Al₂O₃ from interface 2, bixbyite In₂O₃(001) over amorphous Al₂O₃; in charge −1, 0.1 Å into the bixbyite In₂O₃ from interface 2, bixbyite In₂O₃(001) over amorphous Al₂O₃ (started beside O167)", "HSE06": 4.2, "HISS": 4.8, "TASK": 3.68, "r²SCAN": 3.45}, {"member": "in charge +1, 1.3 Å into the bixbyite In₂O₃ from interface 2, bixbyite In₂O₃(001) over amorphous Al₂O₃; in charge −1, 0.1 Å into the bixbyite In₂O₃ from interface 2, bixbyite In₂O₃(001) over amorphous Al₂O₃ (started beside O177)", "note": "In charge +1 the atoms ended in different forms in HSE06 and r²SCAN, so part of their difference is one of structure.", "HSE06": 3.96, "r²SCAN": 3.19}, {"member": "in charge +1, 3.5 Å into the bixbyite In₂O₃ from interface 2, bixbyite In₂O₃(001) over amorphous Al₂O₃; in charge −1, 0.1 Å into the amorphous Al₂O₃ from interface 2, bixbyite In₂O₃(001) over amorphous Al₂O₃ (started beside O220)", "note": "A cell of twice the area moves HSE06's energy of charge −1 by +0.27 eV, so the values aren't converged to better than that.", "HSE06": 3.42, "HISS": 4.0, "TASK": 2.78, "r²SCAN": 2.63}, {"member": "in charge +1, 1.8 Å into the bixbyite In₂O₃ from interface 2, bixbyite In₂O₃(001) over amorphous Al₂O₃; in charge −1, 2.2 Å into the bixbyite In₂O₃ from interface 2, bixbyite In₂O₃(001) over amorphous Al₂O₃ (started beside O94)", "note": "In charge −1 the atoms ended in different forms in HSE06 and r²SCAN, so part of their difference is one of structure.", "HSE06": 3.8, "HISS": 4.38, "TASK": 3.28, "r²SCAN": 3.02}, {"member": "in charge +1, 6.4 Å into the bixbyite In₂O₃ from interface 2, bixbyite In₂O₃(001) over amorphous Al₂O₃; in charge −1, 7.1 Å into the bixbyite In₂O₃ from interface 1, bixbyite In₂O₃(001) under amorphous Al₂O₃ (started beside O57)", "HSE06": 3.79, "HISS": 4.4, "TASK": 3.25, "r²SCAN": 3.01}]}, {"quantity": "the formation energy of charge +1, in eV, with atoms exchanged with their elements and the Fermi level at the valence edge of bixbyite In₂O₃", "methods_and_checks": ["Plane-wave PAW DFT, with waves that fade out about a cutoff of 510 eV and end at 561, the one k-point (¼, ¼, ¼) and 0.01 eV of Gaussian smearing. The meta-GGA r²SCAN and the screened hybrid HSE06 each relaxed all the atoms, at a fixed lattice. Each cell is a periodic stack of 200 to 350 atoms or so, and a charge's images are corrected for in a model of layered dielectrics. Each charge has the lowest form that a search found near that site with the charge kept at the defect. Where a level lies outside the stack's gap, one of its charges is only metastable, and may lie several eV over a form that gives its carrier to the bands. A layer's band edges are calculated apart, in the same functional on a k-mesh, and lined up by the potential at its inner atoms. They are the bulk material's, and lack a thin layer's confinement, though a monolayer's are those of the lone sheet. A crystal's have r²SCAN's shift from spin–orbit coupling, which nothing else has, and a glass's lie in the tails of its bands. Against 10 measured levels of dangling bonds at Si and SiC under SiO₂, HSE06 was 0.58 eV off on average (28% of the gap). That failed our check, as it did no better between like cases than predicting no change. On Si its +1/0 levels were on average 0.31 eV too low (28%), and its 0/−1 levels 0.13 eV too high (12%). On SiC those of a C adatom over a second-layer C, which may not be the measured centre, were 2.01 eV too high (62%). Against 46 measured levels of main-group defects in bulk crystals, placed in the middle of such stacks' channels, HSE06 gave a value for 43, and was 0.13 eV off on average (7% of the gap). That missed our marks, but beat predicting no change between like cases. Against 24 measured levels of transition metals placed likewise, HSE06 was 0.18 eV off on average (13% of the gap). That passed our check. Against 9 measured levels in insulators, which are less surely assigned, HSE06 gave a value for 7, and was 0.54 eV off on average (8% of the insulator's calculated gap), mostly too low. That missed our marks, but beat predicting no change between like cases. Against 36 measured valence offsets at insulators, HSE06 was 0.73 eV off on average (36% of their size), mostly too low. That missed our marks, but beat predicting no change between like cases. HSE06's isotropic hyperfine couplings were a median of 22% from 9 measured ones. That missed our marks, but beat predicting no change between like cases. On amorphous Al₂O₃ on bixbyite In₂O₃(001): The disorder of so small a cell leaves a built-in field of about 0.5 V/nm in the film, in HSE06, which shifts its levels with depth."], "members": [{"member": "4.2 Å into the amorphous Al₂O₃ from interface 2, bixbyite In₂O₃(001) over amorphous Al₂O₃ (started beside O222)", "HSE06": -3.07, "HISS": -3.83, "r²SCAN": -2.17}, {"member": "0.4 Å into the amorphous Al₂O₃ from interface 2, bixbyite In₂O₃(001) over amorphous Al₂O₃ (started beside O111)", "HSE06": -3.46, "HISS": -4.08, "r²SCAN": -2.66}, {"member": "0.4 Å into the amorphous Al₂O₃ from interface 2, bixbyite In₂O₃(001) over amorphous Al₂O₃ (started beside O167)", "HSE06": -3.46, "HISS": -4.08, "r²SCAN": -2.66}, {"member": "1.3 Å into the bixbyite In₂O₃ from interface 2, bixbyite In₂O₃(001) over amorphous Al₂O₃ (started beside O177)", "note": "In charge +1 the atoms ended in different forms in HSE06 and r²SCAN, so part of their difference is one of structure."}, {"member": "1.8 Å into the bixbyite In₂O₃ from interface 2, bixbyite In₂O₃(001) over amorphous Al₂O₃ (started beside O94)", "note": "In charge −1 the atoms ended in different forms in HSE06 and r²SCAN, so part of their difference is one of structure.", "HSE06": -2.78, "HISS": -3.37, "r²SCAN": -2.02}, {"member": "3.5 Å into the bixbyite In₂O₃ from interface 2, bixbyite In₂O₃(001) over amorphous Al₂O₃ (started beside O220)", "note": "A cell of twice the area moves HSE06's energy of charge −1 by +0.27 eV, so the values aren't converged to better than that.", "HSE06": -2.75, "HISS": -3.35, "r²SCAN": -2.0}, {"member": "6.4 Å into the bixbyite In₂O₃ from interface 2, bixbyite In₂O₃(001) over amorphous Al₂O₃ (started beside O57)", "HSE06": -2.72, "HISS": -3.31, "r²SCAN": -1.96}]}]}